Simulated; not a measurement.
{"formula": "BaPdPtAl5", "space_group": "Imm2", "property": "plasma frequency and Fermi velocity", "method": {"name": "r²SCAN", "program": "The DFT code and BoltzTraP2 26.3.1", "known_error": "In our tests on 28 metals, its plasma frequencies missed the measured ones by 13% in the median and were mostly too high, most of all in the magnets Fe and FeSn, at 1.7 and 2.6 times the measured."}, "notes": ["BoltzTraP2 interpolated the bands from 560 irreducible k-points. The sums over the Fermi surface are at 300 K, without spin–orbit coupling. The plasma frequency is Drude's, unscreened. All electrons are taken to have one mean free path λ, which isn't calculated. Correlations that make electrons heavier are left out."], "values": {"plasma_frequency_eV": 4.68, "rms_fermi_velocity_1e5_m_per_s": 7.6, "resistivity_times_mean_free_path_1e-16_ohm_m2": 18.4, "lowest_plasma_frequency_eV": 3.82, "highest_plasma_frequency_eV": 5.67, "resistivity_times_mean_free_path_along_best_axis_1e-16_ohm_m2": 13.0, "resistivity_times_mean_free_path_along_worst_axis_1e-16_ohm_m2": 24.9}, "structure": {"cell": {"a": 4.213, "b": 7.317, "c": 10.336}, "sites": [["Ba", "2a", 0, 0, 0], ["Pd", "2b", 0, 0.5, 0.2308], ["Pt", "2b", 0, 0.5, 0.7705], ["Al", "2b", 0, 0.5, 0.0017], ["Al", "4d", 0, 0.1871, 0.3363], ["Al", "4d", 0, 0.1886, 0.6614]], "relaxed_in": "r²SCAN", "starting_structure": "a calculated one from the Open Quantum Materials Database"}, "ground_state": {"method": "r²SCAN", "program": "dft", "energy_above_hull_meV_per_atom": 1, "magnetic_order": "none"}, "notes_on_the_results": {"notes": ["The plasma frequency is 5.67 eV along a, 4.36 along c and 3.82 along b, with a root mean square of 4.68. On their own k-mesh, these sums have 0.29 states per eV and atom at the Fermi level.", "The resistivity times λ is 13.0 × 10⁻¹⁶ Ω m² along a, 21.7 along c and 24.9 along b, with a harmonic mean of 18.4."]}, "run_times": {"this_property": ["r²SCAN single point with band energies (8 atoms, 288 k-points, bands at 98 k-points): 25 s on 4 vCPUs (AMD EPYC).", "r²SCAN single point with band energies, 4 runs (8 atoms, 288 k-points): from 14 s (bands at 244 k-points) to 24 s (bands at 560 k-points) on 16 vCPUs (AMD EPYC), summing to 75 s.", "BoltzTraP2, band interpolation and Boltzmann transport, 3 runs (8 atoms, 5 bands): from 8 s (560 irreducible k-points) to 10 s (244 irreducible k-points) on 4 vCPUs (AMD EPYC), summing to 27 s.", "Together these used 23 vCPU-minutes."]}}